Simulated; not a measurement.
{"formula": "TiTaC2", "space_group": "R-3m", "property": "orbital make-up of the electronic states", "method": {"name": "r²SCAN, with Löwdin's projections of the states", "program": "our DFT code", "known_error": "In our tests on 61 crystals, our DFT code and VASP agreed within 0.05 eV on a centre and 1 point on a share nine times in ten, but another choice of orbitals often changes a share by 10 to 60% of itself, and typically moves a centre by 0.1 eV, or by 0.3 for an early metal's d and 0.7 for a metal's p."}, "notes": ["Our DFT code projects the states on free atoms' orbitals, made orthogonal by Löwdin's method, and our own script averages over energy, so counts and shares are approximate.", "A shell's centre is the mean energy of the middle 80% of its filled states, over all its element's atoms, and its marks are the means around their 10% and 90% points. Its count includes its share of the bonds, so a formally empty shell has one too.", "Energies are from the Fermi level, and states are counted down to −17 eV. A shell may have gaps between its marks, so its centre is a mean and needn't be a level. Weight in a distant band can pull a mark far out, and the centre too.", "Densities of states are of both spins, and are converged to about 5%, except beside narrow peaks and in dips. Those at the Fermi level are averaged over about 0.1 eV, so beside a steep edge they take in its tail.", "The rest of the states lies in shells that aren't named, such as most elements' outer s, or in no orbital, as between the atoms. Most metals' empty p shells aren't projected on, so their neighbours' counts and shares take in part of that weight.", "These states are calculated without spin–orbit coupling, which would split Ta 5d."], "caution": "The crystal's structure or ground state is in some doubt; see the notes after the results.", "structure": {"cell": {"a": 3.114, "c": 15.209}, "sites": [["Ti", "3a", 0, 0, 0], ["Ta", "3b", 0, 0, 0.5], ["C", "6c", 0, 0, 0.251]], "relaxed_in": "r²SCAN", "starting_structure": "a calculated one from the Materials Project"}, "values": {"filled_shells": {"Ti 3d": {"electrons_per_atom": 2.7, "centre_eV": -3.78, "lower_mark_eV": null, "upper_mark_eV": -1.1}, "Ta 5d": {"electrons_per_atom": 3.7, "centre_eV": null, "lower_mark_eV": null, "upper_mark_eV": -1.8}, "C 2p": {"electrons_per_atom": 3.4, "centre_eV": -4.21, "lower_mark_eV": -6.3, "upper_mark_eV": -1.9}}, "states_at_the_fermi_level_per_eV_per_atom": 0.28, "mean_states_per_eV_per_atom_in_ranges_from_the_fermi_level": {"−1.5 to 0 eV": 0.19, "−0.3 to 0 eV": 0.28, "0 to 0.3 eV": 0.28, "0 to 1.5 eV": 0.38}, "shares_at_the_fermi_level_percent": {"Ti 3d": 39, "Ta 5d": 33, "C 2p": 25, "the rest": 4}, "states_at_the_fermi_level_per_eV_per_atom_of_its_element": {"Ti 3d": 0.44, "Ta 5d": 0.37, "C 2p": 0.14}}, "ground_state": {"method": "r²SCAN", "program": "our DFT code", "energy_above_hull_meV_per_atom": 10, "magnetic_order": "none"}, "notes_on_the_results": {"notes": ["Part of Ta 5d lies far down, among the s bands, which pull its lower mark down to −11.3 eV, and can pull its centre too, which comes out at −5.08 eV, so neither is given as a value.", "Part of Ti 3d lies far down, among the s bands, which pull its lower mark down to −8.7 eV, so that isn't given as a value.", "Within 1.5 eV of the Fermi level the density of states, per eV and atom and averaged over about 0.1 eV, is highest (0.53) at the upper end of that range. Within 1.5 eV of the Fermi level it is lowest (0.12) at −1.40 eV.", "The remaining notes are on the crystal's structure and ground state.", "The crystal lies 10 meV per atom above another structure of this formula, one from our own calculations in space group I4_1/amd."]}, "run_times": {"this_property": ["Our DFT code, r²SCAN single point with density of states (4 atoms, 13×13×13 k-mesh, 25×25×25 k-mesh for the density of states): 8 s on 16 vCPUs (AMD EPYC)."]}}